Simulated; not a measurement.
{"formula": "KSbP2Se6", "space_group": "P2_1", "property": "Bader charges", "method": {"name": "r²SCAN+rVV10, with Bader's analysis of the density", "program": "our DFT code", "known_error": "In our tests on over 100 crystals, our DFT code's and VASP's mean charges of an element differed by 0.01 e in the median, and by about 0.3 e at most, in perchlorates, where our DFT code's match a calculation with all the electrons."}, "notes": ["Sites are numbered by element in the order of the structure's list, and are given only where an element's atoms differ by 0.05 e or more.", "A Bader charge is not an oxidation state: in a salt it's usually smaller, and in an alloy it also counts how the atoms share the space.", "Our own script averages the atoms' charges, and gives any maximum of the density on a bond between two like atoms of a non-metal or metalloid to those atoms.", "The values leave out spin–orbit coupling.", "The remaining notes are on the crystal's structure and ground state.", "The gap in r²SCAN+rVV10 is typically 20 to 30% too narrow, by our tests."], "structure": {"cell": {"a": 6.887, "b": 7.966, "c": 10.01, "beta": 91.14}, "sites": [["K", "2a", 0.1908, 0, 0.0034], ["Sb", "2a", 0.3165, 0.7153, 0.4862], ["P", "2a", 0.1917, 0.2957, 0.323], ["P", "2a", 0.2985, 0.5069, 0.1932], ["Se", "2a", 0.0795, 0.7034, 0.7617], ["Se", "2a", 0.0854, 0.7039, 0.2268], ["Se", "2a", 0.1547, 0.4146, 0.5245], ["Se", "2a", 0.3346, 0.4134, -0.0036], ["Se", "2a", 0.417, 0.0978, 0.3225], ["Se", "2a", 0.4352, 0.0854, 0.6929]], "relaxed_in": "r²SCAN+rVV10", "starting_structure": "a measured one from the Crystallography Open Database"}, "values": {"mean_charges_e": {"K": 0.83, "Sb": 1.07, "P": 0.41, "Se": -0.45}, "charges_of_unlike_sites_e": {"P1": 0.38, "P2": 0.44, "Se1": -0.46, "Se2": -0.5, "Se3": -0.39, "Se4": -0.5, "Se5": -0.44, "Se6": -0.42}, "mean_basin_volumes_Å3": {"K": 21.3, "Sb": 23.7, "P": 15.1, "Se": 33.2}}, "ground_state": {"method": "r²SCAN+rVV10", "program": "our DFT code", "energy_above_hull_meV_per_atom": 0, "magnetic_order": "none"}, "run_times": {"this_property": ["Our DFT code, r²SCAN+rVV10 single point with Bader charges (20 atoms, 72 k-points): 45 s on 16 vCPUs (AMD EPYC)."]}}